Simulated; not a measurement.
{"subject": "A step of wet etching: the W–O bond of WO₂(OH)–OWO₂OH, attacked in water by HBr, with 3 further water molecules", "context": "The cluster is a free molecule that stands for one site of WO₃, as on the metal in an oxidising bath, with no lattice to hold it. A metal starts with at most four neighbours here, fewer than it has in many solids, and so may react far more easily than its film. Its levels include its uptake of water, which is taken to be fast, so they aren't like for like with a nonmetal's. It can take up only the case's own few waters, which it shares with any second metal, so it may still have too few. The etchant is met in hydrobromic acid. Clusters and etchants are crossed systematically, so this needn't be a workable etch, and one step's rate isn't a film's etch rate.", "cluster_smiles": "[O]=[W](=[O])([OH])[O:2][W:1](=[O])(=[O])[OH]", "etchant_smiles": "[BrH:3]", "numbered_atoms": "1 is the centre, 2 leaves it, and 3 or an atom like it attacks. Protons on N, O, S and halogens are free to move, so the names are of the starting forms.", "total_charge": 0, "method": {"search": "A learned potential (OrbMol-v2), with a correction for the solvent that we fitted to DFT, searched at random for the complexes, intermediates and saddles, with protons passing directly or by way of the other molecules. It kept only paths on which the named etchant breaks the named bond, though a water may bind the centre too, and which leave the cluster's other bonds whole. So an attack by another of the molecules, on another bond or on a capping group may be faster. It also left out structures with a further bridge to a metal, which can be much lower. Most of that search ran on a quicker network that we taught to copy the potential, which then refined the lowest. A second search tried more of the waters on each metal, and other ways of sharing them and their protons, at the minima and saddles of the likelier paths, and a third did so again at those that then seemed to decide the barrier. DFT converged those that seemed clearly lower, and ωB97M-V chose among them. B3LYP-D4 binds each of a metal's ligands about 10 kJ/mol more weakly than ωB97M-V. That, and its liking for H₃O⁺, were then allowed for in choosing those forms, the paths and the side wells. All structures are closed shells, so no path by way of radicals, or of the solid's own electrons and holes, was searched.", "structures_and_vibrations": "B3LYP-D4 in PySCF, in a C-PCM continuum of water with SMD's radii (but at least 2 Å for metals), then converged the lowest candidates, followed each saddle downhill to both its ends by relaxations in short steps, and gave the vibrations, by differences of its forces. Its basis is def2-SVP on H to F, and def2-TZVP on heavier atoms without the main groups' f functions, with diffuse functions on N, chalcogens and halogens. Every structure, vibration and energy here is from DFT or beyond. ", "energies": "Final energies are single points by PySCF, in the def2-TZVPD basis with density fitting, in SMD's continuum of water at 25 °C, with SMD18's radii for Br and I and at least 2 Å for each metal. Elements past Kr have def2's scalar-relativistic core potentials, and there is no other relativity, no spin–orbit coupling and no counterpoise correction. The second continuum is C-PCM, with 1.2 times the van der Waals radii (1.32 Å for H, and at least 2.4 Å for metals) and no surface tensions. The values in a vacuum are on the same structures. There most ions with two or more negative charges don't bind their last electrons, which only the basis holds in. CCSD(T) is a composite estimate of its basis limit in a vacuum, with ωB97M-V's solvation energy added: Hartree–Fock in quadruple zeta, MP2's correlation extrapolated from triple and quadruple zeta (both by PySCF), and Psi4's DLPNO-CCSD(T) less its local MP2 in triple zeta, with its normal cut-offs, but for a tight one on pairs and looser ones on triples. The bases are jun-cc-pV(n+d)Z for H, B to F and Al to Cl, cc-pwCVnZ for the d block, and aug-cc-pwCVnZ less its highest diffuse shell for the heavier p block, with core potentials from Cu on. The d block's outer cores and the heavier p block's d shells are correlated, and other cores are frozen. On 14 small reactions of ours, the local approximation was 0.014 eV (0.6% of their mean size) from canonical CCSD(T) on average, and at most 0.04 eV (3%), and bound every complex a little too weakly.", "charges_and_bond_orders": "Charges, Wiberg's bond orders (both in intrinsic atomic orbitals) and frontier levels are ωB97M-V's in SMD. Atoms are numbered by their lines in that point's own structure, and angles are in degrees.", "free_energies": "A free energy adds to each method's energy the zero-point and thermal terms of a rigid rotor and harmonic oscillator, with Grimme's free-rotor entropy for soft modes, at 1 mol/L. Each state is the lowest arrangement that was found for it, with no symmetry number or entropy of conformers, so values are for one bond. Changes of conformer and of hydrogen bonds, the moves of protons away from an intermediate's centre or within the reactants' and products' complexes, and a metal's uptake of water are all taken to be fast.", "barriers_and_rates": "The barrier is the largest rise in free energy along the path, from the separate reactants, their complex, or any intermediate that is reached before that rise's top. B3LYP-D4, with estimated thermal terms, judges which minima off the path are so reached. But where such a minimum seemed deep enough to raise the barrier, and its way in lay within about 30 kJ/mol of that top, ωB97M-V at 25 °C settles it for all methods. Every method's barrier is along the path that is lowest by ωB97M-V, which needn't be its own lowest. Rates are Eyring's, with no tunnelling or recrossing. The continuum is that of pure water at 25 °C at every temperature, which is a rough stand-in for a hot or concentrated bath, and its own entropy is counted in the energy. Bringing molecules together costs a gas's entropy here, so a barrier from the separate reactants probably grows too fast with temperature, by roughly 15 kJ/mol in 100 K, and these rates give no reliable activation energy."}, "known_errors": "These calculations missed their check against measurements, in every method. On 31 measured rates of molecules in water, ωB97M-V's barriers are 13 kJ/mol (17%) off on average, which is over a hundredfold in rate. It orders 49 of 53 clearly different pairs of molecules' rates rightly, but its differences are about as far off as the measured ones are large. Against 19 etch rates of Si, Ge and their compounds, each taken as one site's barrier, it's 27 kJ/mol (30%) off, and orders only 16 of 21 clear pairs rightly, so it doesn't predict selectivities. Its 22 activation energies are 30 kJ/mol (51%) too low on average. No molecule tested an oxidation, fluoride's attack on Si, or any bond of Si or Ge but Si–O, and nothing tested HfO₂, ZrO₂, a low-k film or any III–V compound but AlN. For metals, ωB97M-V's barriers are 15 kJ/mol (29%) too low on average for eight exchanges on dissolved Al and Ga. Against nine etch rates of metals' oxides they are 44 (54%) too low, and order only 8 of 14 clear pairs rightly. In our own tests, three new searches in place of the one, with an earlier and less thorough way of following them up, moved 102 barriers by 4 kJ/mol (6%) on average, 13 of them by over 10, and by at most 26. Converging and vibrating the structures again in a triple-zeta basis on every atom moved 21 smaller cases' barriers by 1.2 kJ/mol (1.4%) on average, and by at most 4. The forces leave out the grid's response. Adding it, on a finer grid, moved 34 structures' free energies by 0.3 kJ/mol on average (0.4% of a typical barrier), and by at most 3.", "separate_reactants": {"about": "The zero of every level is the cluster alone at 1 mol/L, and the etchant together with its waters at 1 mol/L, each in the continuum. That leaves out the coming together of Br⁻ and H₃O⁺ from a dilute bath, whose free energy is +25 kJ/mol by ωB97M-V at 1 mol/L, from three waters round each. Its metal has taken up no more water there, so the other levels include any that it then binds.", "cluster": {"centre": "W6", "centre's_charge": 2.16, "centre's_neighbours": [{"atoms": "W6–O5", "group": "O(W), which leaves", "length_ang": 1.892, "bond_order": 0.8, "charge": -0.81, "hydrogen_bonds_accepted": 0}, {"atoms": "W6–O7", "group": "OH", "length_ang": 1.877, "bond_order": 0.91, "charge": -0.78, "hydrogen_bonds_accepted": 0, "angle_from_the_leaving_atom": 113}, {"atoms": "W6–O8", "group": "O", "length_ang": 1.726, "bond_order": 1.68, "charge": -0.71, "hydrogen_bonds_accepted": 0, "angle_from_the_leaving_atom": 110}, {"atoms": "W6–O9", "group": "O", "length_ang": 1.725, "bond_order": 1.69, "charge": -0.71, "hydrogen_bonds_accepted": 0, "angle_from_the_leaving_atom": 109}], "highest_filled_eV": -11.31, "lowest_empty_eV": 0.129, "imaginary_modes_counted_as_real_per_cm": ["20i"]}, "etchant_with_its_waters": {"molecules": "Br⁻ + H₃O⁺ + 2 H₂O", "highest_filled_eV": -9.061}}, "mechanism": "binding first: the metal takes a new group, beside its waters or in place of one, and the bond breaks afterwards", "lowest_path_found": [{"point": "the reactants' complex", "molecules": "W₂H₇O₉⁺ + Br⁻ + H₂O", "free_energy_at_25_C_kJ_per_mol": {"ωB97M-V": -20.9, "PBE0-D3(BJ)": -10.5, "r²SCAN-D4": -17.3, "LC-ωPBE-D3(BJ)": -22.1, "ωB97M-V in C-PCM": -27.7}, "energy_without_thermal_terms_by_ωB97M-V_kJ_per_mol": -93.0, "centre": "W6", "centre's_charge": 2.14, "centre's_neighbours": [{"atoms": "W6–O5", "group": "O(W), which leaves", "length_ang": 1.873, "bond_order": 0.86, "charge": -0.79, "hydrogen_bonds_accepted": 0}, {"atoms": "W6–O7", "group": "OH", "length_ang": 1.875, "bond_order": 0.91, "charge": -0.78, "hydrogen_bonds_accepted": 0, "angle_from_the_leaving_atom": 112}, {"atoms": "W6–O8", "group": "O", "length_ang": 1.731, "bond_order": 1.66, "charge": -0.72, "hydrogen_bonds_accepted": 0, "angle_from_the_leaving_atom": 110}, {"atoms": "W6–O9", "group": "O", "length_ang": 1.733, "bond_order": 1.63, "charge": -0.74, "hydrogen_bonds_accepted": 0, "angle_from_the_leaving_atom": 109}]}, {"point": "saddle 1", "what": "Between the two ends of its descents, W6–Br10 forms.", "unstable_mode_per_cm": "47i", "that_mode_mostly_changes": ["W6–Br10"], "free_energy_at_25_C_kJ_per_mol": {"ωB97M-V": -14.3, "PBE0-D3(BJ)": 5.4, "r²SCAN-D4": -10.9, "LC-ωPBE-D3(BJ)": -14.8, "ωB97M-V in C-PCM": -54.0}, "energy_without_thermal_terms_by_ωB97M-V_kJ_per_mol": -88.8, "centre": "W6", "centre's_charge": 2.13, "centre's_neighbours": [{"atoms": "W6–O5", "group": "O(W), which leaves", "length_ang": 1.837, "bond_order": 1.02, "charge": -0.79, "hydrogen_bonds_accepted": 0}, {"atoms": "W6–O7", "group": "OH", "length_ang": 1.883, "bond_order": 0.94, "charge": -0.74, "hydrogen_bonds_accepted": 0, "angle_from_the_leaving_atom": 98}, {"atoms": "W6–O8", "group": "O", "length_ang": 1.703, "bond_order": 1.85, "charge": -0.57, "hydrogen_bonds_accepted": 0, "angle_from_the_leaving_atom": 108}, {"atoms": "W6–O9", "group": "OH", "length_ang": 1.889, "bond_order": 0.89, "charge": -0.77, "hydrogen_bonds_accepted": 0, "angle_from_the_leaving_atom": 140}, {"atoms": "W6–Br10", "group": "Br", "length_ang": 3.449, "bond_order": 0.09, "charge": -0.74, "hydrogen_bonds_accepted": 3, "angle_from_the_leaving_atom": 75}, {"atoms": "W6–O12", "group": "OH₂", "length_ang": 2.197, "bond_order": 0.33, "charge": -0.69, "hydrogen_bonds_accepted": 0, "angle_from_the_leaving_atom": 80}]}, {"point": "intermediate 1", "what": "an intermediate with the bond whole, and a new group other than water on the metal", "molecules": "W₂H₉O₁₀Br", "free_energy_at_25_C_kJ_per_mol": {"ωB97M-V": -40.2, "PBE0-D3(BJ)": -18.9, "r²SCAN-D4": -33.4, "LC-ωPBE-D3(BJ)": -40.1, "ωB97M-V in C-PCM": -79.3}, "energy_without_thermal_terms_by_ωB97M-V_kJ_per_mol": -114.5, "centre": "W6", "centre's_charge": 1.91, "centre's_neighbours": [{"atoms": "W6–O5", "group": "O(W), which leaves", "length_ang": 1.889, "bond_order": 0.82, "charge": -0.81, "hydrogen_bonds_accepted": 0}, {"atoms": "W6–O7", "group": "O", "length_ang": 1.732, "bond_order": 1.7, "charge": -0.68, "hydrogen_bonds_accepted": 0, "angle_from_the_leaving_atom": 101}, {"atoms": "W6–O8", "group": "O", "length_ang": 1.732, "bond_order": 1.69, "charge": -0.69, "hydrogen_bonds_accepted": 0, "angle_from_the_leaving_atom": 102}, {"atoms": "W6–O9", "group": "OH₂", "length_ang": 2.335, "bond_order": 0.22, "charge": -0.75, "hydrogen_bonds_accepted": 0, "angle_from_the_leaving_atom": 81}, {"atoms": "W6–Br10", "group": "Br", "length_ang": 2.599, "bond_order": 0.6, "charge": -0.51, "hydrogen_bonds_accepted": 0, "angle_from_the_leaving_atom": 154}, {"atoms": "W6–O11", "group": "OH₂", "length_ang": 2.291, "bond_order": 0.24, "charge": -0.74, "hydrogen_bonds_accepted": 0, "angle_from_the_leaving_atom": 79}]}, {"point": "saddle 2", "what": "Between the two ends of its descents, H16 moves from O12 to O5 and H20 moves from O13 to O12.", "unstable_mode_per_cm": "147i", "that_mode_mostly_changes": ["O5–H16", "O13–H20"], "free_energy_at_25_C_kJ_per_mol": {"ωB97M-V": 18.6, "PBE0-D3(BJ)": 30.1, "r²SCAN-D4": 15.6, "LC-ωPBE-D3(BJ)": 17.4, "ωB97M-V in C-PCM": -14.5}, "energy_without_thermal_terms_by_ωB97M-V_kJ_per_mol": -50.2, "centre": "W6", "centre's_charge": 1.93, "centre's_neighbours": [{"atoms": "W6–O5", "group": "O(W), which leaves", "length_ang": 1.875, "bond_order": 0.91, "charge": -0.84, "hydrogen_bonds_accepted": 1}, {"atoms": "W6–O7", "group": "O", "length_ang": 1.743, "bond_order": 1.61, "charge": -0.7, "hydrogen_bonds_accepted": 1, "angle_from_the_leaving_atom": 99}, {"atoms": "W6–O8", "group": "O", "length_ang": 1.732, "bond_order": 1.69, "charge": -0.69, "hydrogen_bonds_accepted": 0, "angle_from_the_leaving_atom": 103}, {"atoms": "W6–O9", "group": "OH₂", "length_ang": 2.327, "bond_order": 0.22, "charge": -0.73, "hydrogen_bonds_accepted": 0, "angle_from_the_leaving_atom": 82}, {"atoms": "W6–Br10", "group": "Br", "length_ang": 2.627, "bond_order": 0.57, "charge": -0.54, "hydrogen_bonds_accepted": 0, "angle_from_the_leaving_atom": 155}, {"atoms": "W6–O11", "group": "OH₂", "length_ang": 2.278, "bond_order": 0.25, "charge": -0.74, "hydrogen_bonds_accepted": 0, "angle_from_the_leaving_atom": 80}], "other_changing_bonds": [{"atoms": "O5–H16", "length_ang": 1.377, "bond_order": 0.27}, {"atoms": "O12–H16", "length_ang": 1.087, "bond_order": 0.55}, {"atoms": "O13–H20", "length_ang": 1.641, "bond_order": 0.13}]}, {"point": "intermediate 2", "what": "an intermediate with the bond whole, and a new group other than water on the metal", "molecules": "W₂H₉O₁₀Br", "free_energy_at_25_C_kJ_per_mol": {"ωB97M-V": -20.1, "PBE0-D3(BJ)": 4.7, "r²SCAN-D4": -8.3, "LC-ωPBE-D3(BJ)": -20.4, "ωB97M-V in C-PCM": -61.0}, "energy_without_thermal_terms_by_ωB97M-V_kJ_per_mol": -95.7, "centre": "W6", "centre's_charge": 1.92, "centre's_neighbours": [{"atoms": "W6–O5", "group": "OH(W), which leaves", "length_ang": 2.275, "bond_order": 0.25, "charge": -0.83, "hydrogen_bonds_accepted": 0}, {"atoms": "W6–O7", "group": "O", "length_ang": 1.729, "bond_order": 1.72, "charge": -0.66, "hydrogen_bonds_accepted": 0, "angle_from_the_leaving_atom": 87}, {"atoms": "W6–O8", "group": "O", "length_ang": 1.727, "bond_order": 1.75, "charge": -0.65, "hydrogen_bonds_accepted": 0, "angle_from_the_leaving_atom": 168}, {"atoms": "W6–O9", "group": "OH", "length_ang": 1.949, "bond_order": 0.71, "charge": -0.79, "hydrogen_bonds_accepted": 1, "angle_from_the_leaving_atom": 81}, {"atoms": "W6–Br10", "group": "Br", "length_ang": 2.598, "bond_order": 0.61, "charge": -0.51, "hydrogen_bonds_accepted": 0, "angle_from_the_leaving_atom": 81}, {"atoms": "W6–O12", "group": "OH₂", "length_ang": 2.293, "bond_order": 0.24, "charge": -0.74, "hydrogen_bonds_accepted": 0, "angle_from_the_leaving_atom": 81}]}, {"point": "saddle 3", "what": "Between the two ends of its descents, W6–O5 breaks.", "unstable_mode_per_cm": "74i", "that_mode_mostly_changes": ["O5–W6"], "free_energy_at_25_C_kJ_per_mol": {"ωB97M-V": 13.5, "PBE0-D3(BJ)": 29.2, "r²SCAN-D4": 16.3, "LC-ωPBE-D3(BJ)": 12.5, "ωB97M-V in C-PCM": -19.7}, "energy_without_thermal_terms_by_ωB97M-V_kJ_per_mol": -61.7, "centre": "W6", "centre's_charge": 1.95, "centre's_neighbours": [{"atoms": "W6–O5", "group": "OH(W), which leaves", "length_ang": 3.297, "bond_order": 0, "charge": -0.81, "hydrogen_bonds_accepted": 0}, {"atoms": "W6–O7", "group": "O", "length_ang": 1.725, "bond_order": 1.74, "charge": -0.65, "hydrogen_bonds_accepted": 0, "angle_from_the_leaving_atom": 69}, {"atoms": "W6–O8", "group": "O", "length_ang": 1.718, "bond_order": 1.76, "charge": -0.64, "hydrogen_bonds_accepted": 0, "angle_from_the_leaving_atom": 175}, {"atoms": "W6–O9", "group": "OH", "length_ang": 1.935, "bond_order": 0.74, "charge": -0.77, "hydrogen_bonds_accepted": 1, "angle_from_the_leaving_atom": 80}, {"atoms": "W6–Br10", "group": "Br", "length_ang": 2.567, "bond_order": 0.66, "charge": -0.47, "hydrogen_bonds_accepted": 0, "angle_from_the_leaving_atom": 80}, {"atoms": "W6–O12", "group": "OH₂", "length_ang": 2.183, "bond_order": 0.34, "charge": -0.72, "hydrogen_bonds_accepted": 0, "angle_from_the_leaving_atom": 74}]}, {"point": "the products' complex", "molecules": "WH₅O₅Br + WH₄O₅", "free_energy_at_25_C_kJ_per_mol": {"ωB97M-V": -7.2, "PBE0-D3(BJ)": 10.7, "r²SCAN-D4": 1.8, "LC-ωPBE-D3(BJ)": -7.0, "ωB97M-V in C-PCM": -39.8}, "energy_without_thermal_terms_by_ωB97M-V_kJ_per_mol": -79.9, "centre": "W6", "centre's_charge": 1.92, "centre's_neighbours": [{"atoms": "W6–O5", "group": "OH(W), which leaves", "length_ang": 4.435, "bond_order": 0, "charge": -0.79, "hydrogen_bonds_accepted": 1}, {"atoms": "W6–O7", "group": "O", "length_ang": 1.729, "bond_order": 1.71, "charge": -0.67, "hydrogen_bonds_accepted": 0}, {"atoms": "W6–O8", "group": "O", "length_ang": 1.725, "bond_order": 1.75, "charge": -0.65, "hydrogen_bonds_accepted": 0}, {"atoms": "W6–O9", "group": "OH₂", "length_ang": 2.289, "bond_order": 0.24, "charge": -0.73, "hydrogen_bonds_accepted": 0}, {"atoms": "W6–Br10", "group": "Br", "length_ang": 2.592, "bond_order": 0.62, "charge": -0.5, "hydrogen_bonds_accepted": 0}, {"atoms": "W6–O11", "group": "OH₂", "length_ang": 2.277, "bond_order": 0.25, "charge": -0.74, "hydrogen_bonds_accepted": 0}, {"atoms": "W6–O12", "group": "OH", "length_ang": 1.945, "bond_order": 0.72, "charge": -0.78, "hydrogen_bonds_accepted": 1}]}], "barrier": {"at_25_C_kJ_per_mol": {"ωB97M-V": 58.8, "PBE0-D3(BJ)": 49.0, "r²SCAN-D4": 49.7, "LC-ωPBE-D3(BJ)": 57.4, "ωB97M-V in C-PCM": 64.8}, "range_over_the_methods_kJ_per_mol": 15.8, "that_range_as_percent_of_ωB97M-V's_barrier": 27, "by_ωB97M-V_it_runs": "from intermediate 1 to saddle 2", "its_parts_by_ωB97M-V_kJ_per_mol": {"energy_in_a_vacuum": -18.3, "the_continuum": 82.5, "zero_point_energy": -7.5, "thermal_enthalpy": -3.3, "minus_T_times_entropy": 5.3}, "the_same_rise_by_the_structures'_B3LYP-D4_kJ_per_mol": 49.3}, "rates": [{"celsius": 25, "barrier_by_ωB97M-V_kJ_per_mol": 58.8, "log10_of_the_rate_per_second_with_1_mol_per_L_of_etchant_with_its_parts_together": {"ωB97M-V": 2.5, "PBE0-D3(BJ)": 4.2, "r²SCAN-D4": 4.1, "LC-ωPBE-D3(BJ)": 2.7, "ωB97M-V in C-PCM": 1.4}}, {"celsius": 80, "barrier_by_ωB97M-V_kJ_per_mol": 60.1, "log10_of_the_rate_per_second_with_1_mol_per_L_of_etchant_with_its_parts_together": {"ωB97M-V": 4.0, "PBE0-D3(BJ)": 5.4, "r²SCAN-D4": 5.3, "LC-ωPBE-D3(BJ)": 4.2, "ωB97M-V in C-PCM": 3.1}}], "another_path": {"mechanism": "binding first: the metal takes a new group, beside its waters or in place of one, and the bond breaks afterwards", "points": ["the reactants' complex", "saddle 1", "intermediate 1", {"point": "saddle 4", "what": "Between the two ends of its descents, W6–O5 breaks.", "unstable_mode_per_cm": "56i", "that_mode_mostly_changes": ["O5–W6"], "free_energy_at_25_C_kJ_per_mol": {"ωB97M-V": 20.2, "PBE0-D3(BJ)": 37.7, "r²SCAN-D4": 22.9, "LC-ωPBE-D3(BJ)": 20.7, "ωB97M-V in C-PCM": -13.7}, "energy_without_thermal_terms_by_ωB97M-V_kJ_per_mol": -55.4, "centre": "W6", "centre's_charge": 1.94, "centre's_neighbours": [{"atoms": "W6–O5", "group": "O(W), which leaves", "length_ang": 2.944, "bond_order": 0.05, "charge": -0.72, "hydrogen_bonds_accepted": 0}, {"atoms": "W6–O7", "group": "OH", "length_ang": 1.917, "bond_order": 0.82, "charge": -0.8, "hydrogen_bonds_accepted": 0, "angle_from_the_leaving_atom": 65}, {"atoms": "W6–O8", "group": "O", "length_ang": 1.719, "bond_order": 1.78, "charge": -0.63, "hydrogen_bonds_accepted": 0, "angle_from_the_leaving_atom": 175}, {"atoms": "W6–O9", "group": "O", "length_ang": 1.753, "bond_order": 1.54, "charge": -0.72, "hydrogen_bonds_accepted": 1, "angle_from_the_leaving_atom": 75}, {"atoms": "W6–Br10", "group": "Br", "length_ang": 2.523, "bond_order": 0.72, "charge": -0.43, "hydrogen_bonds_accepted": 0, "angle_from_the_leaving_atom": 84}, {"atoms": "W6–O12", "group": "OH₂", "length_ang": 2.173, "bond_order": 0.34, "charge": -0.7, "hydrogen_bonds_accepted": 0, "angle_from_the_leaving_atom": 85}]}, "the products' complex"], "barrier_at_25_C_kJ_per_mol": {"ωB97M-V": 60.4, "PBE0-D3(BJ)": 56.6, "r²SCAN-D4": 56.3, "LC-ωPBE-D3(BJ)": 60.8, "ωB97M-V in C-PCM": 65.6}}, "net_reaction": {"about": "That bond's reaction with the neutral reagent, between separate molecules in the continuum with no explicit water, each at 1 mol/L but for water, which is pure. Against eight measured equilibria, ωB97M-V's net reactions are 28 kJ/mol (109%) too favourable for the four in which HF replaces a borate's OH, and 6 (47%) off on average for the rest.", "smiles": "Br + [O]=[W](=[O])([OH])[O][W](=[O])(=[O])[OH] >> [O]=[W](=[O])([OH])[Br] + [O]=[W](=[O])([OH])[OH]", "free_energy_at_25_C_kJ_per_mol": {"ωB97M-V": -2.3, "PBE0-D3(BJ)": -7.5, "r²SCAN-D4": -5.3, "LC-ωPBE-D3(BJ)": 3.7, "CCSD(T)": -0.4, "ωB97M-V in C-PCM": -12.6}, "energy_without_thermal_terms_by_ωB97M-V_kJ_per_mol": -0.5}, "other_saddles_or_held_points": {"about": "These are the structures' own B3LYP-D4 energies, with no thermal terms, above the reactants' complex. None is on the paths above.", "list": [{"between": ["the products' complex", "an intermediate with the bond whole, and a new group other than water on the metal"], "is_a_saddle": false, "energy_kJ_per_mol": 47.9, "changing_bonds_ang": ["O–W 3.66"]}, {"between": ["the reactants' complex", "intermediate 2"], "is_a_saddle": true, "energy_kJ_per_mol": 56.3, "changing_bonds_ang": ["W–Br 3.79"]}, {"between": ["intermediate 2", "an intermediate with the bond whole, and a new group other than water on the metal"], "is_a_saddle": true, "energy_kJ_per_mol": 57.6, "changing_bonds_ang": ["O–H 1.81"]}]}, "starts_in_the_search": 9717, "series": ["MO₂(OH)–OMO₂OH, in which what changes is the element M", "WO₂(OH)–OWO₂OH with each etchant"], "structures_ang": {"the separate cluster": ["O -0.228 2.588 -0.839", "W -0.956 1.049 -1.123", "O -0.570 0.574 -2.736", "O -2.811 1.260 -0.918", "O -0.239 -0.227 0.076", "W 1.154 -0.671 1.278", "O 2.332 -1.953 0.576", "O 2.083 0.738 1.639", "O 0.449 -1.233 2.748", "H -3.438 0.774 -1.482", "H 2.223 -2.899 0.780"], "the reactants' complex": ["O 1.204 2.696 -0.825", "W 0.002 1.466 -0.939", "O -1.160 2.121 -2.031", "O -1.098 2.075 0.741", "O 0.918 0.207 -2.073", "W 2.010 -1.314 -2.013", "O 1.102 -2.789 -1.294", "O 2.527 -1.736 -3.610", "O 3.412 -0.955 -1.061", "Br -0.261 -2.441 1.702", "O -1.519 0.549 2.726", "O 1.037 0.437 0.804", "O -1.380 -0.349 -0.661", "H -1.943 2.514 0.540", "H 0.732 -0.450 1.119", "H 0.823 -2.784 -0.342", "H -1.263 1.434 1.543", "H -1.253 -0.374 2.523", "H 2.001 0.368 0.691", "H -1.127 -1.058 -0.024", "H -2.467 0.503 2.929", "H -2.300 -0.120 -0.446"], "saddle 1": ["O -2.606 -0.068 -2.141", "W -1.071 -0.603 -1.561", "O 0.101 0.165 -2.605", "O -1.163 -2.385 -2.255", "O -0.819 0.715 -0.093", "W 0.133 1.941 0.889", "O -0.960 1.940 2.422", "O -0.270 3.494 0.318", "O 1.782 2.116 1.792", "Br 0.374 -0.994 2.684", "O 0.848 -1.571 -0.539", "O 1.547 1.597 -0.758", "O -1.881 -1.621 0.306", "H -0.399 -2.968 -2.111", "H 2.460 1.319 -0.576", "H -0.913 1.116 2.953", "H 0.879 -1.478 0.441", "H 1.666 -1.161 -0.863", "H 1.216 1.094 -1.544", "H -1.370 -1.469 1.138", "H 2.441 1.405 1.872", "H -1.996 -2.584 0.230"], "intermediate 1": ["O 3.030 -0.874 -0.696", "W 1.511 -0.959 0.123", "O 2.086 -2.090 1.575", "O 2.048 0.608 1.710", "O 0.673 0.663 -0.506", "W -0.569 1.645 -1.535", "O -0.323 3.241 -0.907", "O 0.206 1.692 -3.084", "O -1.322 -0.508 -2.035", "Br -2.941 2.159 -2.463", "O -1.872 1.069 0.259", "O -0.477 -0.877 1.536", "O 0.559 -2.069 -0.837", "H 2.115 0.316 2.635", "H -1.466 -0.694 -2.976", "H 1.529 1.430 1.708", "H 1.454 -2.365 2.258", "H -1.472 0.331 0.786", "H -0.946 -1.728 1.571", "H -0.313 -0.627 2.462", "H -0.704 -1.206 -1.703", "H -2.805 0.844 0.119"], "saddle 2": ["O 3.741 -0.215 1.446", "W 2.141 -0.075 0.801", "O 2.644 -0.301 -1.016", "O 1.695 1.580 1.139", "O 0.092 -0.408 -0.052", "W -0.817 0.272 -1.544", "O 0.528 0.395 -2.647", "O -1.715 -1.103 -2.095", "O -2.521 0.510 0.022", "Br -2.290 2.009 -2.853", "O -0.379 2.217 -0.443", "O -0.928 -2.151 1.316", "O 1.358 -1.356 2.061", "H 0.405 2.152 0.164", "H -2.500 1.314 0.568", "H -0.614 -1.391 0.604", "H 1.993 -0.081 -1.724", "H -0.311 3.051 -0.934", "H -0.965 -3.012 0.861", "H -0.077 -2.124 1.860", "H -3.439 0.410 -0.279", "H 1.958 -1.692 2.747"], "intermediate 2": ["O 1.038 -0.968 -1.639", "W -0.613 -0.454 -1.448", "O -1.570 -1.882 -1.650", "O -0.866 0.406 -3.141", "O -0.584 -0.470 0.574", "W 0.876 -0.294 2.310", "O -0.442 0.320 3.245", "O 2.184 -0.380 3.433", "O 1.381 1.306 1.320", "Br 0.218 -2.794 2.574", "O -0.025 1.674 -0.886", "O 2.276 -1.195 0.733", "O -2.595 0.604 -0.883", "H -1.761 0.628 -3.444", "H 1.943 -1.160 -0.200", "H -1.480 -0.503 0.948", "H 0.553 1.672 -0.071", "H 0.440 2.170 -1.578", "H 2.594 -2.101 0.876", "H 2.335 1.449 1.205", "H -3.359 0.397 -1.446", "H -2.544 1.574 -0.835"], "saddle 3": ["O 1.113 -0.753 -1.455", "W -0.624 -0.482 -1.577", "O -1.229 -1.933 -2.306", "O -0.715 0.631 -3.150", "O -1.098 -0.834 0.257", "W 1.255 -0.239 2.488", "O -0.286 0.295 3.047", "O 2.374 0.044 3.760", "O 1.553 1.243 1.280", "Br 0.771 -2.715 2.967", "O -0.231 1.630 -0.691", "O 2.257 -1.192 0.798", "O -2.755 0.447 -1.411", "H -0.496 1.570 -3.037", "H 2.434 -2.147 0.837", "H -1.405 -0.142 0.863", "H -1.016 2.103 -0.371", "H 0.397 1.569 0.077", "H 1.856 -1.002 -0.122", "H 2.432 1.324 0.871", "H -3.393 -0.042 -0.864", "H -3.195 0.625 -2.258"], "the products' complex": ["O 0.598 -2.204 0.027", "W -0.380 -2.023 -1.404", "O 0.492 -2.833 -2.655", "O -1.830 -0.870 -0.034", "O -0.253 -0.218 -2.073", "W 0.779 1.819 1.729", "O -0.174 3.226 2.051", "O 1.675 1.589 3.184", "O 1.916 0.103 0.728", "Br 2.657 3.091 0.475", "O -0.197 1.826 -0.329", "O -0.523 0.387 1.918", "O -1.925 -3.143 -1.429", "H -1.373 -0.338 0.676", "H 2.514 0.278 -0.017", "H 0.282 -0.086 -2.875", "H -0.209 2.646 -0.844", "H -0.158 1.070 -0.973", "H -0.274 -0.328 2.528", "H -2.461 -0.274 -0.468", "H 1.429 -0.730 0.514", "H -2.585 -2.988 -0.732"], "saddle 4": ["O -0.627 -0.205 3.043", "W 0.546 0.119 1.540", "O 1.119 1.162 -0.035", "O 2.014 0.121 2.457", "O 0.529 -1.413 0.708", "W -0.078 -1.807 -2.147", "O 1.792 -1.780 -1.725", "O -0.308 -1.966 -3.842", "O -1.602 -1.325 -1.428", "Br -0.260 -4.239 -1.501", "O -1.543 0.463 0.571", "O 0.347 0.317 -2.320", "O 0.056 2.291 2.167", "H -0.261 2.909 1.486", "H -1.577 -0.243 2.849", "H 0.681 0.713 -1.437", "H -1.660 -0.174 -0.183", "H -1.690 1.350 0.206", "H 2.049 -1.538 -0.818", "H 1.487 2.054 0.064", "H -0.443 0.832 -2.563", "H -0.571 2.360 2.907"]}, "run_times": ["search by a learned potential (OrbMol-v2) plus a model of solvation, 7 runs (11 to 22 atoms): 97 to 1,395 s each on 16 vCPUs (AMD EPYC).", "convergence of saddles, with the descents to their ends, by B3LYP-D4 in C-PCM water, in PySCF, 9 runs (22 atoms): 114 to 1,786 s each on 16 vCPUs (AMD EPYC, Intel Xeon).", "relaxation of the lowest candidates by B3LYP-D4 in C-PCM water, in PySCF, 7 runs (22 atoms): 173 to 828 s each on 16 vCPUs (AMD EPYC, Intel Xeon).", "vibrations by B3LYP-D4 in C-PCM water, in PySCF, 9 runs (22 atoms): 554 to 877 s each on 32 vCPUs (AMD EPYC, Intel Xeon).", "def2-TZVPD single points in PySCF, in four functionals in SMD water, and in ωB97M-V also in C-PCM and a vacuum, 12 runs (22 atoms): 752 to 1,140 s each on 8 vCPUs (AMD EPYC, Intel Xeon).", "relaxation of the lowest candidates by B3LYP-D4 in C-PCM water, in PySCF (11 atoms): 675 s on 8 vCPUs (Intel Xeon).", "vibrations by B3LYP-D4 in C-PCM water, in PySCF (11 atoms): 156 s on 16 vCPUs (AMD EPYC).", "relaxation of the lowest candidates by B3LYP-D4 in C-PCM water, in PySCF, 4 runs (2 to 11 atoms): 16 to 141 s each on 4 vCPUs (AMD EPYC).", "vibrations by B3LYP-D4 in C-PCM water, in PySCF, 4 runs (2 to 11 atoms): 7 to 268 s each on 4 vCPUs (AMD EPYC, Intel Xeon).", "search by a learned potential (OrbMol-v2) plus a model of solvation, 3 runs (2 to 7 atoms): 18 to 144 s each on 4 vCPUs (AMD EPYC, Intel Xeon).", "def2-TZVPD single points in PySCF, in four functionals in SMD water, and in ωB97M-V also in C-PCM and a vacuum, 5 runs (2 to 11 atoms): 16 to 511 s each on 4 vCPUs (AMD EPYC, Intel Xeon)."]}